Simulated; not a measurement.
{"material": "amorphous Si₈₇Zr₁₃ oxynitride with 44% N", "family": "silicate glasses and oxynitrides", "design": {"base": "Si", "second": "Zr", "second_percent": 13, "third": null, "third_percent": 0, "fourth": null, "fourth_percent": 0, "nitrogen": 44}, "nominal_atomic_percent": {"N": 27.33, "O": 34.78, "Si": 32.96, "Zr": 4.93}, "method": "One cell of this glass, which learned potentials quenched from the melt and DFT then relaxed. One cell's values scatter about the glass's. Springs kept the hot anions from pairing. So fast a quench leaves more disorder than a real glass has, and the composition may really crystallise or unmix. VASP then calculated the cells in r²SCAN+rVV10 at one k-point, without spin. A cell counts as relaxed if no force is over 0.15 eV/Å. A learned potential proposes how the ions follow a strain or a field, and directions in which it slides are pinned. That can leave one cell's modulus a fifth too high. The moduli are Voigt's averages, an upper bound. Neighbours are counted within 1.32 times the cation's usual distance to its three nearest anions, and their means are over the cations. The mean bond length averages each kind of bond's median. The formation energy is from the elements' crystals and molecules, whose runs had their own cutoff and k-meshes, with no correction. The electrons' responses are plain r²SCAN's. The spectrum is of independent electrons on a finer mesh, with the empty bands raised by HSE06's shift. Tauc's line is fitted where α is 30,000 to 200,000 per cm, and no gap is given where it ends well below the cells' lowest transitions. The index is at 633 nm, from ε∞ in a finite field, with that spectrum's dispersion.", "check_against_measurements": {"summary": "Against measurements on dense films and bulk glasses of oxides and oxynitrides, this method's mean error, and its root-mean-square error in a change, were: density 1% low and 5% (45 cases); Young's modulus 18% low and 21% (29 cases); index 1% high and 3% (34 cases); dielectric constant κ 3% low and 37% (76 cases); Tauc gap 13% low and 23% (31 cases, and 1 with no value). Over amorphous materials of all sorts, they were 1% high and 2% for 50 bond lengths, and 1% high and 13% for 53 coordination numbers. No formation energy or thermal conductivity was compared.", "properties": {"density": {"bar": "met", "least_change_taken_as_resolved": "12%"}, "Young's modulus": {"bar": "missed, with an error in a change of 21% (23% among films), against a bar of 11% and 64% for predicting no change", "least_change_taken_as_resolved": "26%"}, "refractive index": {"bar": "missed, with an error in a change of 4.1% among films, against a bar of 3.5% and 19% for predicting no change", "least_change_taken_as_resolved": "7%"}, "dielectric constant κ": {"bar": "missed, with an error in a change of 37% (45% among films), against a bar of 15% and 90% for predicting no change", "least_change_taken_as_resolved": "45%"}, "Tauc gap": {"bar": "missed, with an error in a change of 23%, against a bar of 9% and 39% for predicting no change", "least_change_taken_as_resolved": "26%"}, "mean bond length": {"bar": "missed, with an error in a change of 2.7% among films, against a bar of 2% and 22% for predicting no change", "least_change_taken_as_resolved": "4%"}, "mean coordination number": {"bar": "missed, with an error in a change of 13% (15% among films), against a bar of 10% and 69% for predicting no change", "least_change_taken_as_resolved": "17%"}}}, "atoms_in_the_cell": {"N": 28, "O": 36, "Si": 34, "Zr": 5}, "density_g_per_cm3": 3.079, "youngs_modulus_gpa": 141.734, "mean_coordination": 4.154, "mean_bond_length_angstrom": 1.753, "formation_energy_ev_per_atom": -2.117, "bulk_modulus_gpa": 93.162, "shear_modulus_gpa": 56.855, "failures": [], "structure_from_the_learned_potential": {"cubic_cell_side_angstrom": 10.865, "positions_angstrom": {"N": [[5.673, 10.648, 0.259], [8.93, 8.748, 4.716], [3.691, 2.024, 3.034], [1.877, 6.359, 5.284], [9.846, 0.908, 0.456], [10.047, 6.461, 10.832], [3.135, 0.069, 5.115], [2.238, 10.625, 2.531], [7.3, 0.168, 4.919], [7.188, 6.5, 10.146], [7.868, 10.229, 2.296], [6.356, 8.168, 1.379], [10.33, 10.855, 3.003], [7.509, 1.862, 10.327], [9.374, 9.127, 0.644], [10.021, 0.169, 5.889], [3.352, 4.093, 1.69], [7.983, 9.909, 7.09], [4.204, 5.736, 9.221], [10.29, 10.521, 8.684], [1.354, 9.38, 6.898], [9.426, 7.838, 8.516], [0.886, 8.057, 1.856], [1.332, 4.514, 9.924], [5.103, 10.305, 2.981], [1.957, 7.025, 8.773], [9.952, 6.031, 4.26], [10.057, 3.542, 10.576]], "O": [[7.502, 5.545, 1.78], [5.924, 0.629, 8.594], [0.81, 9.219, 4.487], [7.354, 6.553, 4.428], [6.578, 1.447, 2.26], [0.493, 5.097, 1.733], [3.211, 6.557, 2.989], [0.969, 1.624, 9.679], [6.202, 8.472, 5.519], [2.892, 2.825, 5.741], [1.125, 2.231, 2.047], [2.515, 4.467, 7.62], [7.594, 9.648, 9.584], [3.359, 8.442, 4.913], [5.113, 2.477, 0.556], [8.368, 3.081, 1.607], [3.571, 8.968, 0.973], [1.81, 4.27, 3.754], [8.217, 3.945, 3.907], [8.781, 5.185, 8.738], [4.785, 6.24, 5.036], [6.47, 6.286, 6.999], [10.86, 5.595, 7.099], [1.193, 10.103, 0.06], [4.972, 8.958, 9.167], [1.119, 1.443, 4.425], [5.895, 3.827, 2.738], [8.889, 7.551, 2.359], [1.389, 1.124, 7.042], [8.037, 1.73, 7.414], [10.637, 3.612, 5.216], [10.527, 3.248, 7.975], [2.671, 6.541, 0.481], [6.275, 3.356, 8.438], [8.602, 4.527, 6.325], [5.066, 5.96, 1.026]], "Si": [[0.069, 4.962, 0.196], [0.329, 10.755, 7.183], [8.366, 0.559, 6.338], [6.275, 1.352, 0.604], [6.942, 1.915, 8.662], [10.209, 9.967, 4.523], [4.672, 3.04, 2.022], [7.932, 8.742, 1.568], [9.369, 4.508, 4.869], [7.475, 4.086, 2.5], [2.214, 1.41, 5.655], [8.828, 6.61, 9.573], [6.715, 0.169, 3.281], [5.128, 9.507, 1.425], [8.789, 7.191, 4.016], [9.671, 4.573, 7.526], [1.926, 9.391, 1.398], [2.21, 9.481, 5.393], [6.026, 10.127, 9.502], [9.408, 10.624, 1.609], [0.941, 0.862, 2.937], [7.519, 9.384, 5.562], [8.825, 9.437, 8.515], [0.142, 0.294, 10.16], [2.5, 5.337, 8.941], [10.316, 7.771, 1.032], [6.556, 6.5, 0.855], [2.327, 3.16, 2.695], [0.415, 3.132, 9.437], [3.639, 0.319, 3.429], [8.96, 2.406, 0.271], [3.554, 5.751, 1.543], [3.35, 6.85, 4.648], [6.193, 6.842, 5.537]], "Zr": [[3.597, 7.594, 9.838], [0.543, 7.519, 7.506], [1.556, 4.349, 5.885], [6.109, 5.313, 8.665], [0.951, 6.237, 3.302]]}}, "structure_relaxed_by_dft": {"cubic_cell_side_angstrom": 10.866, "positions_angstrom": {"N": [[5.673, 10.656, 0.256], [8.928, 8.748, 4.716], [3.687, 2.024, 3.021], [1.88, 6.357, 5.296], [9.845, 0.91, 0.459], [10.049, 6.46, 10.832], [3.142, 0.064, 5.113], [2.235, 10.632, 2.524], [7.308, 0.176, 4.923], [7.188, 6.501, 10.146], [7.868, 10.229, 2.307], [6.359, 8.171, 1.384], [10.33, 10.857, 3.008], [7.513, 1.862, 10.318], [9.371, 9.126, 0.654], [10.026, 0.17, 5.896], [3.347, 4.104, 1.696], [7.99, 9.91, 7.089], [4.203, 5.75, 9.215], [10.284, 10.522, 8.685], [1.362, 9.382, 6.902], [9.431, 7.833, 8.516], [0.891, 8.054, 1.863], [1.334, 4.516, 9.928], [5.107, 10.308, 2.98], [1.956, 7.02, 8.758], [9.953, 6.02, 4.272], [10.064, 3.535, 10.577]], "O": [[7.497, 5.547, 1.777], [5.923, 0.631, 8.592], [0.81, 9.217, 4.494], [7.352, 6.54, 4.425], [6.581, 1.453, 2.257], [0.49, 5.087, 1.737], [3.209, 6.561, 2.985], [0.972, 1.617, 9.682], [6.197, 8.476, 5.502], [2.904, 2.826, 5.728], [1.112, 2.24, 2.055], [2.511, 4.454, 7.627], [7.595, 9.642, 9.583], [3.353, 8.442, 4.888], [5.121, 2.499, 0.551], [8.354, 3.084, 1.601], [3.577, 8.975, 0.974], [1.804, 4.281, 3.757], [8.218, 3.932, 3.906], [8.786, 5.181, 8.74], [4.786, 6.242, 5.035], [6.477, 6.31, 7.008], [10.865, 5.595, 7.104], [1.182, 10.085, 0.059], [4.981, 8.951, 9.17], [1.131, 1.438, 4.43], [5.89, 3.835, 2.742], [8.89, 7.541, 2.369], [1.4, 1.124, 7.044], [8.048, 1.736, 7.421], [10.636, 3.591, 5.224], [10.533, 3.244, 7.98], [2.663, 6.546, 0.466], [6.267, 3.361, 8.43], [8.604, 4.528, 6.328], [5.06, 5.964, 1.02]], "Si": [[0.066, 4.959, 0.196], [0.334, 10.757, 7.188], [8.375, 0.563, 6.343], [6.274, 1.361, 0.6], [6.94, 1.918, 8.66], [10.209, 9.969, 4.527], [4.665, 3.05, 2.023], [7.939, 8.738, 1.584], [9.37, 4.494, 4.87], [7.47, 4.09, 2.501], [2.23, 1.406, 5.659], [8.826, 6.609, 9.575], [6.716, 0.175, 3.282], [5.137, 9.512, 1.424], [8.79, 7.185, 4.024], [9.675, 4.568, 7.53], [1.926, 9.391, 1.404], [2.213, 9.48, 5.397], [6.028, 10.133, 9.505], [9.405, 10.626, 1.615], [0.937, 0.867, 2.939], [7.513, 9.388, 5.564], [8.828, 9.432, 8.515], [0.137, 0.29, 10.164], [2.503, 5.336, 8.944], [10.333, 7.777, 1.016], [6.55, 6.503, 0.852], [2.322, 3.167, 2.694], [0.427, 3.13, 9.443], [3.64, 0.318, 3.428], [8.958, 2.41, 0.271], [3.546, 5.76, 1.536], [3.349, 6.847, 4.645], [6.195, 6.842, 5.534]], "Zr": [[3.588, 7.611, 9.837], [0.536, 7.519, 7.498], [1.558, 4.337, 5.89], [6.107, 5.319, 8.668], [0.938, 6.234, 3.301]]}}, "run_times": ["melt and quench on the learned potential PET-MAD-S 1.6 (with VASP's single points, to correct its pressure), 6 runs (100 to 103 atoms): 3,022 to 6,274 s each on 4 vCPUs (AMD EPYC, Intel Xeon).", "r²SCAN+rVV10 relaxation in VASP, 6 runs (100 to 103 atoms): 251 to 525 s each on 16 vCPUs (AMD EPYC).", "r²SCAN response to a field in VASP, 4 runs (100 to 103 atoms): 1,078 to 1,780 s each on 16 vCPUs (AMD EPYC).", "r²SCAN response to a field in VASP (again, by damped steps, as the Born charges had missed their sum rule) (103 atoms): 2,366 s on 16 vCPUs (AMD EPYC).", "r²SCAN+rVV10 force constants in VASP, 4 runs (100 to 103 atoms): 485 to 649 s each on 16 vCPUs (AMD EPYC, Intel Xeon).", "r²SCAN+rVV10 elastic constants in VASP, 6 runs (100 to 103 atoms): 699 to 1,302 s each on 16 vCPUs (AMD EPYC).", "HSE06 levels in VASP, 4 runs (100 to 103 atoms): 111 to 160 s each on 16 vCPUs (AMD EPYC, Intel Xeon).", "r²SCAN optical spectrum in VASP, 4 runs (100 to 103 atoms): 401 to 679 s each on 16 vCPUs (AMD EPYC)."]}